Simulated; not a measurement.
{"formula": "HgAl2Se3", "space_group": "C2/m", "property": "relaxed structure and formation energy", "method": {"name": "r²SCAN+rVV10", "program": "dft"}, "notes": ["The values with spin–orbit coupling rest on a further run, with no atom moved. All the others leave it out.", "The hull is built from a list of measured and predicted phases of these elements, in the same method. Most of those were relaxed by a learned potential and then loosely by DFT, which in a few left the potential's cell as it was.", "A label such as Al1 counts that element's sites, in the structure's order.", "The formation energy is relative to solid Hg, fcc Al and trigonal Se.", "Our list of phases has no other structure of this formula, so none was compared.", "The gap in r²SCAN+rVV10 is typically 20 to 30% too narrow, by our tests."], "caution": "Some of these results are doubtful; see the notes after them.", "values": {"formation_energy_eV_per_atom": -0.724, "energy_above_hull_meV_per_atom": 106, "cohesive_energy_eV_per_atom": 3.45, "band_gap_eV": 1.61, "gap_is_direct": false, "least_direct_gap_eV": 1.77, "density_g_per_cm3": 5.1, "volume_Å3_per_atom": 26.67, "magnetic_order": "none", "formation_energy_with_spin_orbit_eV_per_atom": -0.717, "band_gap_with_spin_orbit_eV": 1.58, "least_direct_gap_with_spin_orbit_eV": 1.75, "dimensions_of_bonding": 3, "is_polar": false, "nearest_neighbours_Å": {"Al–Se": 2.36, "Hg–Al": 2.69}, "neighbours": {"Hg": "1 Al at 2.69 Å, 3 Se (1 at 3.09 and 2 at 3.11 Å) and 2 Hg at 3.13 Å [3 more Se at 3.62 to 3.65 Å]", "Al1": "4 Se (2 at 2.43, 1 at 2.45 and 1 at 2.61 Å) and 1 Hg at 2.69 Å [AlSe₄, with angles of 89, 91, 105 and 127°]", "Al2": "4 Se (1 at 2.36, 1 at 2.37 and 2 at 2.48 Å) [AlSe₄ tetrahedron, angles 102 to 117°]", "Se1": "3 Al (1 at 2.45 and 2 at 2.48 Å)", "Se2": "3 Al (2 at 2.43 and 1 at 2.61 Å) and 1 Hg at 3.09 Å", "Se3": "2 Al at 2.36 and 2.37 Å (77° apart) and 2 Hg at 3.11 Å"}, "shortest_distances_of_other_pairs_Å": {"Al–Al": 2.94}, "lowest_mixture_of_other_formulas": [{"formula": "Al2Se3", "space_group": "Pnma", "share_of_atoms": 0.833, "formation_energy_eV_per_atom": -0.996, "structure_is_by_analogy": true}, {"formula": "Hg", "share_of_atoms": 0.167}], "energy_above_that_mixture_meV_per_atom": 106}, "structure": {"cell": {"a": 20.168, "b": 3.866, "c": 8.279, "beta": 97.46}, "sites": [["Hg", "4i", 0.1897, 0, 0.0103], ["Al", "4i", 0.205, 0, 0.3376], ["Al", "4i", 0.455, 0, 0.8453], ["Se", "4i", 0.083, 0, 0.3302], ["Se", "4i", 0.2216, 0, 0.6551], ["Se", "4i", 0.4269, 0, 0.1141]], "relaxed_in": "r²SCAN+rVV10", "before_relaxation": {"source": "a calculated one from the Alexandria database", "space_group": "C2/m", "cell": {"a": 19.876, "b": 3.898, "c": 10.692, "beta": 106.47}, "sites": [["Hg", "4i", 0.2178, 0, 0.0865], ["Al", "4i", 0.2083, 0, 0.3747], ["Al", "4i", 0.4538, 0, 0.8698], ["Se", "4i", 0.0829, 0, 0.2826], ["Se", "4i", 0.2161, 0, 0.6165], ["Se", "4i", 0.4217, 0, 0.0658]]}}, "notes_on_the_results": {"notes": ["DFT reaches this structure both by itself and after a learned potential has taken the relaxation's first steps. No distortion of lower symmetry was looked for, except any that an order of spins or orbitals brings, so the crystal may be unstable against one.", "The crystal's relaxation moved far from the starting structure.", "Through its 3 Se, Hg shares corners with 2 Hg (Hg–Se–Hg 77°) and 7 Al. Through its 4 Se, Al1 shares edges with 2 Al, and corners with 3 Hg and 4 Al (Al–Se–Al 104 to 105°). Through its 4 Se, Al2 shares an edge with 1 Al, and corners with 4 Hg and 4 Al (Al–Se–Al 102 to 104°).", "The Al₂Se₃ in the mixture lies 5 meV per atom below a measured form, which is in space group Cc (COD 2310488).", "No moments survive from a start with parallel spins.", "The band gap is indirect, from a point near k = (0, 0.14, 0.5) to the zone-boundary point k = (1, 0, −0.5). The least direct gap lies at the zone-boundary point k = (1, 0, −0.5). Here k is in the reciprocal axes of the conventional cell."], "on_the_method": {"known_error": "On compounds with a large volume per atom in our tests, it missed measured formation enthalpies by 0.06 eV per atom and volumes by 1.7% on average. Its competing phases and elements may have used any of our builds. Put on one zero, their energies agreed within 0.13 meV per atom in nine of ten, but about one magnetic run in fifty ended in another state."}}, "run_times": {"relaxation_and_ground_state": ["The learned potential PET-MAD, first guess at the structure, which DFT may not use (12 atoms): 10 s on 4 vCPUs (AMD EPYC).", "r²SCAN+rVV10 single point, 3 runs (12 atoms): from 12 s (25 k-points) to 33 s (24 k-points, spin-polarised) on 4 vCPUs (Intel Xeon), summing to 75 s.", "r²SCAN+rVV10 relaxation, 4 runs (12 atoms): from 4 s (25 k-points, 2 steps) to 15 s (24 k-points, 18 steps) on 16 vCPUs (Intel Xeon), summing to 38 s.", "r²SCAN+rVV10 relaxation (12 atoms, 15 k-points, 13 steps): 37 s on 4 vCPUs (Intel Xeon).", "r²SCAN+rVV10 single point with band energies (12 atoms, 36 k-points, bands at 61 k-points): 13 s on 16 vCPUs (Intel Xeon).", "r²SCAN+rVV10 single point with band energies (12 atoms, 36 k-points, bands at 19 k-points): 17 s on 4 vCPUs (Intel Xeon).", "r²SCAN+rVV10+SOC single point with band energies (12 atoms, 25 k-points, bands at 9 k-points): 15 s on 16 vCPUs (Intel Xeon).", "Together these used 27 vCPU-minutes."]}}